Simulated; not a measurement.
{"formula": "InGaO3", "space_group": "R-3", "property": "refractive index and optical absorption", "method": {"name": "r²SCAN by independent particles, moved to HSE06's gap, without excitons, local fields, phonons or spin–orbit coupling", "program": "dft", "known_error": "In our tests on 54 crystals with direct gaps over 1.2 eV, it missed the refractive index measured below the gap by 3% on average, while Abbe numbers were about a quarter too high, and absorption near the edge was often only half the measured."}, "notes": ["The onsets share the error of HSE06's gap. In our tests on 31 oxides and halides of Zn, Cd, Ga, In, Ge, Sn or Sb, HSE06's gap was nearly always narrower than the measured one, by 0.55 eV on average.", "The remaining notes are on the crystal's structure and ground state.", "The gap of an oxide of Zn, Cd, In or tetravalent Sn in r²SCAN is often half the real one."], "values": {"refractive_index_at_long_wavelengths": 1.98, "electronic_permittivity": 3.92, "refractive_index_at_589_nm": 2.02, "refractive_index_at_589_nm_by_polarisation": {"across c": 2.03, "along c": 2.01}, "birefringence_at_long_wavelengths": 0.025, "birefringence_at_589_nm": 0.024, "abbe_number": 30, "onset_of_direct_absorption_at_1_per_μm_eV": 3.69, "onset_above_band_gap_eV": 0.27, "onset_of_direct_absorption_at_10_per_μm_eV": 4.48, "direct_absorption_at_589_nm_per_μm": 0, "efficiency_of_an_ideal_solar_cell_0.5_μm_thick_by_direct_absorption_percent": 0.6}, "structure": {"cell": {"a": 5.226, "c": 14.113}, "sites": [["In", "6c", 0, 0, 0.1382], ["Ga", "6c", 0, 0, 0.3504], ["O", "18f", 0.0223, 0.3797, 0.9216]], "relaxed_in": "r²SCAN", "starting_structure": "a calculated one from the Alexandria database"}, "ground_state": {"method": "r²SCAN", "program": "dft", "energy_above_hull_meV_per_atom": 44, "magnetic_order": "none"}, "notes_on_the_results": {"notes": ["Every transition is moved up by 0.98 eV, which makes the least direct gap 3.58 eV, as in HSE06. The band gap in HSE06 is 3.42 eV, and without phonons nothing is absorbed between the two.", "The transition across r²SCAN's least direct gap, at Γ, is forbidden or nearly so: its Kane energy 2|p|²/m is under 0.01 eV. The first transition at that point whose mean Kane energy is 1 eV or more lies 0.08 eV higher.", "Some polarisation reaches 1 per μm at 3.67 eV, and at 3.76 eV all of them do, a spread of 0.10 eV. By axis, it is first reached at 3.67 eV across c and 3.76 eV along c.", "Up to 11 eV, the mean ε₂, smoothed, has peaks of 3.4 at 7.9 eV, 4.0 at 8.9 eV and 4.0 at 10.1 eV.", "The remaining notes are on the crystal's structure and ground state.", "The crystal lies 44 meV per atom above another structure of this formula, a measured one (COD 4031807) in space group P6_3/mmc."]}, "run_times": {"this_property": ["HSE06 single point with band energies (10 atoms, 98 k-points, bands at 4 k-points): 11 s on 16 vCPUs (AMD EPYC).", "r²SCAN single point with independent-particle optics, 2 runs (10 atoms, 162 k-points): 8 s (1 k-point for the optics, 16 empty bands) and 6.3 min (27 empty bands) on 4 vCPUs (AMD EPYC).", "Together these used 29 vCPU-minutes."]}}